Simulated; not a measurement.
{"formula": "Ba2Ca12Ga7", "space_group": "P-6", "property": "magnetic ground state among collinear orders", "method": {"name": "r²SCAN", "program": "dft", "known_error": "On metals with no moment on V to Ni or in an f shell in our tests, it told rightly whether a magnet has a net moment or is an antiferromagnet in 4 of 7, gave moments to 7 of 18 that have no magnetic order, and made weak magnets' moments several times too large. Its competing phases and elements may have used any of our builds. Put on one zero, their energies agreed within 0.13 meV per atom in nine of ten, but about one magnetic run in fifty ended in another state."}, "notes": ["The moments are spins alone, and a site's is that within a sphere whose radius is about 0.4 of its atom's shortest bond.", "A label such as Ca2 counts that element's sites, in the structure's order."], "caution": "Some of these results are doubtful; see the notes after them.", "values": {"magnetic_order": "antiferromagnetic", "kind_of_order_is_decided_in_this_method": false, "net_moment_μB_per_formula_unit": 0.0, "site_moments_μB": {"Ca2": [0.03, -0.03], "Ga1": [0.32, -0.32], "Ga2": [0.1, -0.1], "Ga3": [0.08, -0.08, 0.04, -0.04]}, "list_of_orders": [{"order": "parallel spins", "energy_meV_per_magnetic_atom": 0}, {"order": "spins opposed in none of the Ga1–Ga1 pairs at 4.42 Å and 1/3 at 13.24 Å", "energy_meV_per_magnetic_atom": 9.4}, {"order": "the ground state's order (spins opposed in none of the Ga1–Ga1 pairs at 4.42 Å and 2/3 at 13.24 Å)", "energy_meV_per_magnetic_atom": 17.5}, {"order": "spins opposed in all of the Ga1–Ga1 pairs at 4.42 Å and 2/3 at 13.24 Å", "energy_meV_per_magnetic_atom": 27}]}, "structure": {"cell": {"a": 13.037, "c": 4.581}, "sites": [["Ba", "1a", 0, 0, 0], ["Ba", "1d", "1/3", "2/3", 0.5], ["Ca", "3j", 0.1007, 0.3991, 0], ["Ca", "3j", 0.392, 0.2154, 0], ["Ca", "3k", 0.0537, 0.779, 0.5], ["Ca", "3k", 0.5412, 0.1088, 0.5], ["Ga", "1e", "2/3", "1/3", 0], ["Ga", "3j", 0.0795, 0.6287, 0], ["Ga", "3k", 0.2556, 0.0438, 0.5]], "relaxed_in": "r²SCAN", "starting_structure": "a calculated one from the Alexandria database"}, "ground_state": {"method": "r²SCAN", "program": "dft", "energy_above_hull_meV_per_atom": 50}, "notes_on_the_results": {"notes": ["By their coarse meshes of k-points, the list's energies can be several meV off.", "The magnetic order is undecided, since the lowest states are too close to rank with confidence. One of them has a net moment of 2.4 μB per formula unit, and the values are for another. Spins are parallel out to 9.16 Å, and opposed in 2/3 of the Ga1–Ga1 pairs at 13.04 Å and in none at 13.74 Å. The spins form alternating (100) layers, 11.3 Å apart. DFT often gives a metal weak moments that the real one lacks, so this one's may not be real.", "No state is clearly lower than this one, of those found from six collinear starts. The list's distances and energies, per magnetic atom, are from rougher runs with fewer k-points, on the structure to which parallel spins first relaxed. With the two compared states relaxed and with the full k-points, this state lies 1.1 meV per magnetic atom below parallel spins. The list leaves out further states, from +31 up. The atoms that count as magnetic here are 1/7 of the Ga.", "This order ends lower than in the list, after a relaxation that strains the crystal by up to 3.5% and shifts atoms by up to 0.06 Å."]}}